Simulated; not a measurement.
{"formula": "Ca2ScTaO6", "space_group": "P2_1/m", "property": "Bader charges", "method": {"name": "r²SCAN, with Bader's analysis of the density", "program": "our DFT code", "known_error": "In our tests on over 100 crystals, our DFT code's and VASP's mean charges of an element differed by 0.01 e in the median, and by about 0.3 e at most, in perchlorates, where our DFT code's match a calculation with all the electrons."}, "notes": ["A Bader charge is not an oxidation state: in a salt it's usually smaller, and in an alloy it also counts how the atoms share the space.", "Our own script averages the atoms' charges, and gives any maximum of the density on a bond between two like atoms of a non-metal or metalloid to those atoms.", "The values leave out spin–orbit coupling.", "The remaining notes are on the crystal's structure and ground state.", "In a wide-gap oxide of Ti, V, Nb, Ta, Mo or W, the gap in r²SCAN is typically 0 to 15% below the measured edge of absorption, by our tests."], "caution": "The crystal's structure or ground state is in some doubt; see the notes after the results.", "values": {"mean_charges_e": {"Ca": 1.6, "Sc": 2.1, "Ta": 2.99, "O": -1.38}, "mean_basin_volumes_Å3": {"Ca": 11.6, "Sc": 8.2, "Ta": 8.9, "O": 13.6}}, "structure": {"cell": {"a": 5.5, "b": 7.823, "c": 5.678, "beta": 90.21}, "sites": [["Ca", "2e", 0.0137, 0.25, 0.4396], ["Ca", "2e", 0.4945, 0.25, 0.9561], ["Sc", "2a", 0, 0, 0], ["Ta", "2d", 0.5, 0, 0.5], ["O", "2e", 0.5955, 0.25, 0.5306], ["O", "2e", 0.9008, 0.25, 0.0382], ["O", "4f", 0.2103, 0.0503, 0.6904], ["O", "4f", 0.3115, 0.0505, 0.2121]], "relaxed_in": "r²SCAN", "starting_structure": "a calculated one from the Open Quantum Materials Database"}, "ground_state": {"method": "r²SCAN", "program": "our DFT code", "energy_above_hull_meV_per_atom": 23, "magnetic_order": "none"}, "notes_on_the_results": {"notes": ["The remaining notes are on the crystal's structure and ground state.", "The crystal lies 23 meV per atom above another structure of this formula, one from the Materials Project in space group P2_1/c."]}, "run_times": {"this_property": ["Our DFT code, r²SCAN single point with Bader charges (20 atoms, 150 k-points): 14 s on 16 vCPUs (AMD EPYC)."]}}